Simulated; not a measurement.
{"formula": "TiRh4Pt4", "space_group": "Cm", "property": "optical response and colour of a metal", "method": {"name": "r²SCAN", "program": "dft", "known_error": "In our tests on 21 metals, its reflectance near 633 nm missed the measured one by 4 percentage points in the median, but by 19 to 28 in copper, TiN and AuAl₂, and in an earlier test by 38 in VN."}, "notes": ["The spectrum is that of independent particles, without local fields or spin–orbit coupling. The free electrons' damping isn't calculated, but taken as 0.1 eV. The transitions between bands are smeared by 0.1 eV, and their lifetimes, which would smooth peaks and dips, are left out.", "A reflectance is a flat surface's at normal incidence, and the colour is that of its mirror reflection in daylight. They and ε are means over polarisations. The film is free-standing and has that mean ε, and the sunlight is AM1.5G. The sphere is far smaller than the wavelength, and a value for a range is a mean over photon energy.", "The lowest plasmon is taken as the first energy at which ε₁ rises through zero with an ε₂ under 2, or under 5 if that zero is sharp."], "values": {"unscreened_plasma_energy_of_free_electrons_eV": 3.84, "least_unscreened_plasma_energy_over_polarisations_eV": 3.6, "polarisation_of_plasmon_and_onset": "in the direction in which the crystal conducts best", "lowest_plasmon_eV": null, "interband_onset_eV": null, "reflectance_percent": {"450 nm": 71, "550 nm": 72, "633 nm": 72, "650 nm": 72}, "permittivity_at_633_nm": {"ε1": -17, "ε2": 36}, "interband_ε2": {"0.5 eV": 207, "0.75 eV": 124, "1 eV": 78, "1.25 eV": 60, "1.5 eV": 48, "2 eV": 35, "3 eV": 18, "5 eV": 5.4}, "plasmonic_quality_−ε1/ε2_at_633_nm": 0.48, "colour_CIELAB": {"L*": 88, "a*": 0, "b*": 1, "C*": 1}, "sunlight_absorbed_by_an_opaque_piece_percent": 25, "daylight_through_a_10_nm_film_percent": 11, "width_of_hyperbolic_range_eV": 0.0, "absorption_of_a_small_sphere_in_water_um2_per_um3": {"400 to 700 nm": 8.4, "700 to 1350 nm": 2.3}, "mean_interband_ε2_from_800_to_2500_nm": 94}, "structure": {"cell": {"a": 8.679, "b": 3.867, "c": 8.198, "beta": 108.34}, "sites": [["Ti", "2a", 0, 0, 0], ["Rh", "2a", 0.0012, 0, 0.3282], ["Rh", "2a", 0.3351, 0, 0.4468], ["Rh", "2a", 0.6588, 0, 0.5462], ["Rh", "2a", 0.6637, 0, 0.8831], ["Pt", "2a", 0.3314, 0, 0.1088], ["Pt", "2a", 0.3345, 0, 0.7787], ["Pt", "2a", 0.6636, 0, 0.2194], ["Pt", "2a", 0.9984, 0, 0.6677]], "relaxed_in": "r²SCAN", "starting_structure": "a calculated one from the Alexandria database"}, "ground_state": {"method": "r²SCAN", "program": "dft", "energy_above_hull_meV_per_atom": 39, "magnetic_order": "none"}, "notes_on_the_results": {"notes": ["The free electrons' plasma energy is 3.84 eV (4.2 at 21° from c, 3.7 along b and 3.6 at 39° from a). The plasmon is given for light polarised in the direction in which the crystal conducts best. That polarisation's ε₁ first rises through zero at 8.65 eV, but with an ε₂ of 2.8 that is too damped to count as a plasmon. With such a loss a zero counts only if its width is under a fifth of its energy, and this one's width is more than that energy. That polarisation has no plasmon up to 24 eV.", "For light polarised in the direction in which the crystal conducts best, the ε₂ of the transitions between bands is already over 1 at 0.3 eV, the lowest energy that is looked at, so no onset is given.", "At 633 nm, depending on the polarisation, the reflectance runs from 70 to 75%, a contrast of 5 points.", "The absorption of a small sphere of it in water has no strong, clear peak between 0.5 and 5 eV, but rises to 88 μm² per μm³ by 5 eV. The sphere's plasmon needs ε₁ near −3.5 and a small ε₂."]}, "run_times": {"this_property": ["r²SCAN single point with independent-particle optics (9 atoms, 576 k-points, 144-point k-mesh for the optics, 164 bands, k·p interpolation between the k-points): 56 s on 16 vCPUs (AMD EPYC)."]}}